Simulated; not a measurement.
{"formula": "Zr2MnFe", "space_group": "P4/mmm", "property": "optical response and colour of a metal", "method": {"name": "r²SCAN", "program": "dft", "known_error": "In our tests on 21 metals, its reflectance near 633 nm missed the measured one by 4 percentage points in the median, but by 19 to 28 in copper, TiN and AuAl₂, and in an earlier test by 38 in VN."}, "notes": ["The spectrum is that of independent particles, without local fields or spin–orbit coupling. The free electrons' damping isn't calculated, but taken as 0.1 eV. The transitions between bands are smeared by 0.1 eV, and their lifetimes, which would smooth peaks and dips, are left out.", "A reflectance is a flat surface's at normal incidence, and the colour is that of its mirror reflection in daylight. They and ε are means over polarisations. The film is free-standing and has that mean ε, and the sunlight is AM1.5G. The sphere is far smaller than the wavelength, and a value for a range is a mean over photon energy.", "These are the figures of the magnetic order that is given, and can change much with that order. The plasma energy and colour can be far off if the moments are false.", "The lowest plasmon is taken as the first energy at which ε₁ rises through zero with an ε₂ under 2, or under 5 if that zero is sharp. The strongest peak of energy loss can lie far higher. Over 8 eV ε₁ often grazes zero, so the plasmon can be many eV wide, and another zero could have counted. Its energy hasn't been tested against measurement.", "The remaining notes are on the crystal's structure and ground state.", "r²SCAN puts the magnetic metals Cr, Fe and Co too low in energy beside many of their compounds, so one that has been made can seem unstable, most of all where that element is among its competing phases.", "r²SCAN can give a metal moments that are too large, or that the real one lacks, and can choose the wrong order."], "values": {"unscreened_plasma_energy_of_free_electrons_eV": 5.35, "least_unscreened_plasma_energy_over_polarisations_eV": 5.11, "polarisation_of_plasmon_and_onset": "none, as they are those of the mean ε", "lowest_plasmon_eV": 16.72, "interband_onset_eV": null, "reflectance_percent": {"450 nm": 47, "550 nm": 46, "633 nm": 47, "650 nm": 48}, "permittivity_at_633_nm": {"ε1": 0.55, "ε2": 14}, "interband_ε2": {"0.5 eV": 47, "0.75 eV": 26, "1 eV": 16, "1.25 eV": 19, "1.5 eV": 20, "2 eV": 14, "3 eV": 15, "5 eV": 11}, "colour_CIELAB": {"L*": 74, "a*": 1, "b*": -1, "C*": 2}, "sunlight_absorbed_by_an_opaque_piece_percent": 43, "daylight_through_a_10_nm_film_percent": 30, "width_of_hyperbolic_range_eV": 0.0, "absorption_of_a_small_sphere_in_water_um2_per_um3": {"400 to 700 nm": 15, "700 to 1350 nm": 7.1}, "mean_interband_ε2_from_800_to_2500_nm": 23}, "structure": {"cell": {"a": 3.248, "c": 6.726}, "sites": [["Zr", "2g", 0, 0, 0.2668], ["Mn", "1c", 0.5, 0.5, 0], ["Fe", "1d", 0.5, 0.5, 0.5]], "relaxed_in": "r²SCAN", "starting_structure": "a calculated one from the Alexandria database"}, "ground_state": {"method": "r²SCAN", "program": "dft", "energy_above_hull_meV_per_atom": 114, "magnetic_order": "ferrimagnetic"}, "notes_on_the_results": {"notes": ["The free electrons' plasma energy is 5.35 eV (5.5 across c and 5.1 along c). The mean ε₁ first rises through zero at 1.92 eV, but with an ε₂ of 14 that is too damped to count as a plasmon. The lowest zero that is sharp, or has little loss, is the plasmon at 16.72 eV.", "Up to 8 eV, the mean ε₂ of the transitions between bands has a local peak of 16 at 4.0 eV. It is already over 1 at 0.3 eV, the lowest energy that is looked at, so no onset is given. A clear window, in which it stays under 1 just above the plasmon, is looked for only where the plasmon lies under 5 eV.", "At 633 nm, by axis, ε is 2.1 + 13i across c and −2.5 + 16i along c. Depending on the polarisation, it reflects 44% across c and 53% along c, a contrast of 9 points.", "The absorption of a small sphere of it in water has no strong, clear peak between 0.5 and 5 eV, but rises to 50 μm² per μm³ by 5 eV. The sphere's plasmon needs ε₁ near −3.5 and a small ε₂.", "From 1.85 eV to 2.15 eV, ε₁ is negative for one polarisation and positive for another, and that is the widest of several such stretches. But to count as hyperbolic it has to be larger in size than ε₂ in both, and no such range is 0.05 eV wide. Within that stretch it comes nearest at 1.96 eV, where ε is 2.1 + 13i across c and −2.5 + 15i along c."]}, "run_times": {"this_property": ["r²SCAN single point with independent-particle optics (4 atoms, 2,800 k-points, 700-point k-mesh for the optics, 74 bands, k·p interpolation between the k-points, spin-polarised): 97 s on 4 vCPUs (AMD EPYC)."]}}